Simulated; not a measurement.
{"formula": "LiZnAs", "space_group": "F-43m", "property": "effective masses", "method": {"name": "r²SCAN without spin–orbit coupling or phonons, as the bare bands' conductivity masses, averaged over each edge's carriers at 300 K", "program": "The DFT code and BoltzTraP2 26.3.1", "known_error": "In our tests against HSE06 with spin–orbit coupling, r²SCAN's mean masses were 8% off for the electrons of 12 semiconductors and 13% off for the holes of nine, which were mostly too light."}, "notes": ["The distance to the next band is the least at one k-point, among the states within 0.1 eV of the edge.", "Spin–orbit coupling splits a degenerate valence top, and in our tests on nine cubic crystals made the holes' density-of-states mass 1.8 times lighter.", "The remaining notes are on the crystal's structure and ground state.", "The gap in r²SCAN is typically 20 to 30% too narrow, by our tests."], "caution": "The crystal's structure or ground state is in some doubt; see the notes after the results.", "values": {"electron_mass_mₑ": 0.099, "electron_density_of_states_mass_mₑ": 0.093, "effective_density_of_conduction_states_at_300_K_per_cm3": 7.1e+17, "conduction_bottom_at": "Γ", "distance_to_the_next_conduction_band_eV": 2.27, "hole_mass_mₑ": 0.35, "hole_density_of_states_mass_mₑ": 1.2, "effective_density_of_valence_states_at_300_K_per_cm3": 3.4e+19, "valence_top_at": "Γ", "distance_to_the_next_valence_band_eV": 0.0}, "structure": {"cell": {"a": 5.905}, "sites": [["Li", "4a", 0, 0, 0], ["Zn", "4b", 0.5, 0.5, 0.5], ["As", "4c", 0.25, 0.25, 0.25]], "relaxed_in": "r²SCAN", "starting_structure": "a calculated one from the Materials Project"}, "ground_state": {"method": "r²SCAN", "program": "dft", "energy_above_hull_meV_per_atom": 0, "magnetic_order": "none"}, "notes_on_the_results": {"notes": ["Three bands meet at the valence top.", "The remaining notes are on the crystal's structure and ground state.", "Learned potentials relaxed some other structures of this formula and put them higher, and DFT didn't calculate them, so one may still be lower."]}, "run_times": {"this_property": ["r²SCAN single point with band energies, 7 runs (3 atoms, 6×6×6 k-mesh): from 4 s (bands at 144 k-points) to 7 s (bands at 320 k-points) on 4 vCPUs (AMD EPYC), summing to 35 s.", "BoltzTraP2, band interpolation and Boltzmann transport (3 atoms, 4 bands, 524 irreducible k-points): 36 s on 4 vCPUs (Intel Xeon).", "Together these used 4.7 vCPU-minutes."]}}